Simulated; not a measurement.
{"formula": "Rb2NiAs2", "space_group": "Cmcm", "property": "orbital make-up of the electronic states", "method": {"name": "r²SCAN+rVV10, with Löwdin's projections of the states", "program": "our DFT code", "known_error": "In our tests on 61 crystals, our DFT code and VASP agreed within 0.05 eV on a centre and 1 point on a share nine times in ten, but another choice of orbitals often changes a share by 10 to 60% of itself, and typically moves a centre by 0.1 eV, or by 0.3 for an early metal's d and 0.7 for a metal's p."}, "notes": ["Our DFT code projects the states on free atoms' orbitals, made orthogonal by Löwdin's method, and our own script averages over energy, so counts and shares are approximate.", "A shell's centre is the mean energy of the middle 80% of its filled states, over all its element's atoms, and its marks are the means around their 10% and 90% points. Its count includes its share of the bonds, so a formally empty shell has one too.", "Energies are from the valence-band top, and states are counted down to −12 eV, or −17 for Rb 4p, As 4s and As 4p. A shell may have gaps between its marks, so its centre is a mean and needn't be a level. Weight in a distant band can pull a mark far out, and the centre too.", "The shares of the highest filled and the lowest empty state are means over any states that are degenerate with them. Those within 0.3 eV can differ, since a flatter band nearby can outweigh that state.", "The rest of the states lies in shells that aren't named, such as most elements' outer s, or in no orbital, as between the atoms. Most metals' empty p shells aren't projected on, so their neighbours' counts and shares take in part of that weight.", "These states are calculated without spin–orbit coupling, which would split Rb 4p."], "caution": "The crystal's structure or ground state is in some doubt; see the notes after the results.", "values": {"filled_shells": {"Rb 4p": {"electrons_per_atom": 6.0, "centre_eV": -12.64, "lower_mark_eV": -13.1, "upper_mark_eV": -12.2}, "Ni 3d": {"electrons_per_atom": 8.9, "centre_eV": -1.39, "lower_mark_eV": -3.1, "upper_mark_eV": -0.5}, "As 4s": {"electrons_per_atom": 1.7, "centre_eV": -10.89, "lower_mark_eV": -13.4, "upper_mark_eV": -7.7}, "As 4p": {"electrons_per_atom": 4.0, "centre_eV": -3.0, "lower_mark_eV": -5.9, "upper_mark_eV": -1.0}}, "shares_within_0.3_eV_of_the_valence_band_top_percent": {"Ni 3d": 83, "As 4p": 11, "the rest": 6}, "shares_within_0.3_eV_of_the_conduction_band_bottom_percent": {"As 4p": 63, "Ni 3d": 11, "As 4s": 4, "the rest": 22}, "shares_of_the_highest_filled_state_percent": {"Ni 3d": 88, "As 4p": 9, "the rest": 3}, "shares_of_the_lowest_empty_state_percent": {"As 4p": 45, "As 4s": 17, "Ni 3d": 1, "the rest": 37}}, "structure": {"cell": {"a": 6.802, "b": 14.059, "c": 5.885}, "sites": [["Rb", "4c", 0, 0.2085, 0.25], ["Rb", "4c", 0, 0.5952, 0.25], ["Ni", "4a", 0, 0, 0], ["As", "8g", 0.1776, 0.9031, 0.25]], "relaxed_in": "r²SCAN+rVV10", "starting_structure": "a calculated one from the Materials Project"}, "ground_state": {"method": "r²SCAN+rVV10", "program": "our DFT code", "energy_above_hull_meV_per_atom": 0, "magnetic_order": "none"}, "notes_on_the_results": {"notes": ["The highest energy at which Rb 4p holds most of the states is −12.02 eV, and the next band begins 2.30 eV above that.", "The remaining notes are on the crystal's structure and ground state.", "In r²SCAN+rVV10, a gap as narrow as this crystal's is often half the real one, or less."]}, "run_times": {"this_property": ["Our DFT code, r²SCAN+rVV10 single point with density of states (10 atoms, 5×5×5 k-mesh, 810-point k-mesh for the density of states): 49 s on 16 vCPUs (Intel Xeon)."]}}